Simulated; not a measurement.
{"formula": "KCuSbBr6", "space_group": "C2", "property": "altermagnetism and spin splitting", "method": {"name": "r²SCAN+U+rVV10 (U = 3 eV on Cu)", "program": "dft", "known_error": "Its classing of a given order agreed with a second analysis for all 137 antiferromagnets in our tests, so it is as sure as the calculated order and structure."}, "notes": ["These values belong to the calculated collinear order, which may well not be the real one, and another order would have others.", "The values leave out spin–orbit coupling.", "The remaining notes are on the crystal's structure and ground state.", "In our tests on five chlorides and bromides, the gap in r²SCAN with a U was up to 1.5 eV too narrow.", "r²SCAN+U+rVV10 can choose the wrong magnetic order, or give one to a crystal that really has none."], "caution": "The crystal's structure or ground state is in some doubt; see the notes after the results.", "values": {"is_altermagnet": false, "largest_spin_moment_within_a_sphere_μB": 0.5}, "structure": {"cell": {"a": 7.308, "b": 11.778, "c": 6.869, "beta": 95.51}, "sites": [["K", "2a", 0, 0, 0], ["Cu", "2b", 0, 0.3169, 0.5], ["Sb", "2b", 0, 0.6598, 0.5], ["Br", "4c", 0.1186, 0.4603, 0.7355], ["Br", "4c", 0.1835, 0.8016, 0.7536], ["Br", "4c", 0.1754, 0.1702, 0.6957]], "relaxed_in": "r²SCAN+U+rVV10 (U = 3 eV on Cu)", "starting_structure": "a calculated one from the Alexandria database"}, "ground_state": {"method": "r²SCAN+U+rVV10", "program": "dft", "energy_above_hull_meV_per_atom": 61, "magnetic_order": "antiferromagnetic", "kind_of_order_is_decided_in_this_method": false}, "notes_on_the_results": {"notes": ["In the calculated order, spins are parallel out to 6.87 Å, and opposed in all of the Cu–Cu pairs at 6.93 Å and in none at 7.31 Å. The real crystal's pattern can be another.", "It isn't an altermagnet, since a translation takes one spin's atoms to the other's, which makes the two spins' bands the same at every k-point. None of the orders that were searched is one.", "The remaining notes are on the crystal's structure and ground state.", "The magnetic order is undecided, since the lowest states are too close to rank with confidence.", "The gap depends on the order: in r²SCAN+U+rVV10 and on the same k-points, another state, with a net moment of 1.0 μB per formula unit, has a gap that is 0.12 eV narrower."]}}